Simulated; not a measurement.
{"formula": "FeBO3", "space_group": "P6_3/mmc", "property": "magnetocrystalline anisotropy and orbital moments", "method": {"name": "r²SCAN with spin–orbit coupling, in the projected form, by second variation, without the spins' canting", "program": "dft", "known_error": "On insulators with first-row d³ or high-spin d⁵ ions in our tests, it missed the measured anisotropy by up to 0.35 meV per magnetic atom. On eight of those in the DFT code, second variation missed by up to 0.13 meV, which was half of that crystal's measured value, and gave the wrong sign for one with a tiny anisotropy. r²SCAN has no unique form for spins that can tilt. On 60 random magnets with small cells, in the DFT code but with older PAW data and coarser k-meshes, the spin–orbit part in its multicollinear form, which we trust less, differed from the projected form's by a median of 21%, and had the other sign for 6."}, "notes": ["These values belong to the calculated collinear order, which may well not be the real one, and another order would have others.", "Spin–orbit coupling is added to the collinear state by second variation. In r²SCAN the spin moments within atomic spheres are Fe ±3.94 μB. This calculation leaves out the U, so its moments and gap differ from the ground state's. Without spin–orbit coupling, and on a rough k-mesh, the gap is about 1.3 eV.", "The anisotropy is for 0 K, and includes the dipolar energy. We haven't tested the orbital moments against measurements.", "The remaining notes are on the crystal's structure and ground state.", "In our tests on oxides, the gap in r²SCAN with a U missed measured ones by 0.5 eV on average, and was about as often too wide as too narrow.", "r²SCAN+U can choose the wrong magnetic order, or give one to a crystal that really has none."], "caution": "The crystal's structure or ground state is in some doubt; see the notes after the results.", "values": {"anisotropy_constant_MJ_per_m3": 0.036, "anisotropy_energy_meV_per_magnetic_atom": 0.013, "easy_axis": "a", "hard_axis": "c", "direction_is_clear_of_the_known_error": false, "orbital_moments_μB": {"spins along a": {"Fe": 0.013}, "spins along [120]": {"Fe": 0.014}}}, "structure": {"cell": {"a": 4.96, "c": 5.406}, "sites": [["Fe", "2a", 0, 0, 0], ["B", "2c", "1/3", "2/3", 0.25], ["O", "6h", 0.1737, 0.3474, 0.25]], "relaxed_in": "r²SCAN+U (U = 2.5 eV on Fe)", "starting_structure": "a calculated one from the Alexandria database"}, "ground_state": {"method": "r²SCAN+U", "program": "dft", "energy_above_hull_meV_per_atom": 148, "magnetic_order": "antiferromagnetic"}, "notes_on_the_results": {"notes": ["In the calculated order, spins are opposed in all of the Fe–Fe pairs at 2.70 Å. The real crystal's pattern can be another.", "The easiest direction comes out as a. Spins along [120] cost 0.0129 meV per magnetic atom more, and along c, the hardest, 0.0189. The barrier between the first two is K = 0.0358 MJ/m³, to within about 0.0002 from the k-points and their smearing. K is less than semilocal functionals usually miss by in an insulator, so which direction is easier isn't settled. The order has less symmetry than the crystal, and this is for the domain whose spins are reversed by the shortest step along [110] and kept by that along a.", "In meV per magnetic atom, the energy along [120] less that along a is made of +0.0056 from spin–orbit coupling in second variation and +0.0073 from the dipolar fields between the atoms (without a sample's shape). Half the change in each element's spin–orbit energy is Fe +0.0063, B +0.0000, O −0.0005. That splits what two elements cause together equally between them, and would add up to the first part if second order were exact.", "Orbital moments are means over a site's atoms, projected on orthogonalised (Löwdin) atomic orbitals, in second variation, and positive where parallel to the atom's spin.", "The dipolar part is summed over the spin density of the run without spin–orbit coupling. It leaves out each atom's field on itself, taking an atom to be all the points that lie nearest to it. With touching spheres as the atoms, it would be +0.0072 meV per magnetic atom, in place of +0.0073.", "In its projected form, r²SCAN sees the spin density only along the direction that is being tested, so a tilt of the spins away from that direction has no exchange field. Symmetry lets the spins cant when they lie along some of these directions. The projected form leaves out the energy of that canting, which can exceed the whole anisotropy, and reverse its sign. Second variation in the multicollinear form, which includes canting but can also give an ion a false anisotropy, above all one of spin ½, would make the whole energy along [120] less that along a +0.0296 meV per magnetic atom, in place of +0.0129, and c the easiest direction.", "The finest k-mesh has 432 points, with a smearing of 0.05 eV. The directions are compared by their free energies at that smearing. The PAW data and the cutoff, of 594 eV, are the defaults of the DFT code.", "The remaining notes are on the crystal's structure and ground state.", "The crystal lies 148 meV per atom above another structure of this formula, a measured one (COD 1511131) in space group R-3c.", "A non-collinear magnetic order, of which none was calculated, is likely to be lower."]}, "run_times": {"this_property": ["r²SCAN single point (20 atoms, 54 k-points, spin-polarised): 20 s on 4 vCPUs (Intel Xeon).", "NumPy and SciPy, dipolar sum over the spin density: 16 s on 4 vCPUs (Intel Xeon).", "r²SCAN single point with force-theorem magnetic anisotropy, continued from the converged state, 2 runs (20 atoms, 54 k-points, 432-point k-mesh for the non-self-consistent bands, spin-polarised): 5.1 to 6.9 min each on 4 vCPUs (Intel Xeon).", "Together these used 50 vCPU-minutes."]}}